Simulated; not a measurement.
{"formula": "FeSi2", "space_group": "P4/mmm", "property": "dilute substitutional solute", "of": {"solute": "B", "on_the_site_of": "Si"}, "method": {"name": "r²SCAN supercell, relaxed in a fixed cell and corrected for its strain", "program": "dft", "known_error": "In pure non-magnetic metals, plain r²SCAN missed 22 measured heats of solution by 0.13 eV on average and up to 0.5, 32 changes of volume by 0.6 Å³ and up to 3.8, with transition metals' the worst, and 18 bindings with a vacancy by 0.07 eV and up to 0.2, and all three heats at saturation were 0.3 to 0.7 eV too high; no compound was checked; no magnet was checked in this functional."}, "notes": ["One atom of B took the place of one of Si in a ferromagnetic supercell of 54 atoms that repeats every 9.5 Å, and the atoms were relaxed in the fixed cell.", "The remaining notes are on the crystal's structure and ground state.", "A real form can lie above another if it is made at high pressure or temperature. DFT can also misrank two forms, as r²SCAN puts rutile above anatase, and hcp Co above bcc.", "r²SCAN puts the magnetic metals Cr, Fe and Co too low in energy beside many of their compounds, so one that has been made can seem unstable, most of all where that element is among its competing phases."], "caution": "The crystal's structure or ground state is in some doubt; see the notes after the results.", "structure": {"cell": {"a": 2.684, "c": 5.102}, "sites": [["Fe", "1a", 0, 0, 0], ["Si", "2h", 0.5, 0.5, 0.2708]], "relaxed_in": "r²SCAN", "starting_structure": "a calculated one from the Materials Project"}, "values": {"replaces": "Si", "heat_of_solution_from_its_element_eV": 1.01, "chemical_potential_of_the_replaced_atom_for_that_heat_from_its_element_eV": -0.09, "heat_of_solution_at_saturation_eV": 1.06, "change_of_volume_Å3_per_solute_atom": -6.6}, "ground_state": {"method": "r²SCAN", "program": "dft", "energy_above_hull_meV_per_atom": 71, "magnetic_order": "ferromagnetic", "kind_of_order_is_decided_in_this_method": false}, "notes_on_the_results": {"notes": ["Its heat of solution on Si is 1.01 eV, counted from α-rhombohedral B (space group R-3m). That is for the growth of the host that favours the solute most, with a chemical potential, counted from the element at 0 K, of −0.09 eV for Si, in equilibrium with solid FeSi from the Materials Project. At saturation the heat on Si is 1.06 eV, with chemical potentials, counted from the elements at 0 K, of −0.03 eV for B and −0.07 eV for Si, in equilibrium with solid FeB from the Materials Project and solid SiB₃ from the Materials Project. The higher the heat at saturation, the less dissolves there. The other elements' sites weren't calculated, and may be cheaper.", "Relaxing moves the nearest atoms: 6 Si by up to 0.21 Å inwards; 4 Fe by 0.04 Å inwards. The B ends 0.06 Å off the site, and as nearest neighbours has 6 Si at 2.19 to 2.70 Å and 4 Fe at 2.27 Å. By the cell's stress and the host's bulk modulus, each atom of B would shrink the crystal by 6.6 Å³, or 54% of a mean atom's volume. For the fixed cell's strain, 0.03 eV has been taken off its energy there. The B has next to no moment. It changes the crystal's net moment by −1.09 μB.", "No site between the atoms was calculated, and B usually prefers one in a metal. The cell was relaxed again after the B had been pushed 0.3 Å off its place, so that no symmetry could hold it. That gained no more than 0.02 eV. A lower form may still have been missed. Zero-point motion and the entropy of vibrations are left out.", "The remaining notes are on the crystal's structure and ground state.", "The crystal lies 71 meV per atom above another structure of this formula, a measured one (COD 2106045) in space group Cmce.", "The magnetic order is undecided, since the lowest states are too close to rank with confidence. DFT often gives a metal weak moments that the real one lacks, so this one's may not be real."]}, "run_times": {"this_property": ["Choice of a supercell: 2 s on 16 vCPUs (Intel Xeon).", "r²SCAN single point, 3 runs (3 atoms, 3,888 k-points, spin-polarised): 10 to 13 s each on 4 vCPUs, summing to 35 s.", "r²SCAN relaxation in a fixed cell, 3 runs (54 atoms, 3×3×3 k-mesh, spin-polarised): from 44 s (4 steps) to 1.9 min (5 steps) on 16 vCPUs (AMD EPYC), summing to 3.5 min.", "r²SCAN single point (54 atoms, 6×6×6 k-mesh, spin-polarised): 2.1 min on 16 vCPUs (AMD EPYC).", "Together these used 93 vCPU-minutes.", "Its runs, timed or not, include those on the perfect crystal, but not any shared ones behind its elements' energies and its competing phases."]}}